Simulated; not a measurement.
{"formula": "AsSBr", "space_group": "P2_1/c", "property": "band gap", "method": {"name": "HSE06, without phonons or spin–orbit coupling, but for the values that name the coupling", "program": "dft", "known_error": "In our tests on 150 semiconductors to which it gave 1 to 4 eV, HSE06 missed the measured gap by 0.3 eV on average, and was up to about 1 eV too narrow in ionic ones."}, "notes": ["Coordinates of k are in the reciprocal axes of the conventional cell."], "values": {"band_gap_eV": 2.77, "gap_type": "indirect", "valence_top_at": "Γ", "conduction_bottom_at": "zone-boundary point k = (0.5, 0, −1)", "least_direct_gap_eV": 2.92, "least_direct_gap_at": "zone-boundary point k = (0.5, 0, −1)", "band_gap_with_spin_orbit_eV": 2.75}, "measured": ["Measured on AsSBr (phase not stated): band gap 2.5 eV (thermal gap from conductivity, conductivity versus temperature).", "Measured on AsSBr (phase not stated): optical gap 2.67 eV (absorption edge)."], "structure": {"cell": {"a": 8.374, "b": 4.098, "c": 12.841, "beta": 134.98}, "sites": [["As", "4e", 0.0032, 0.1555, 0.3615], ["S", "4e", 0.2191, 0.0388, 0.3192], ["Br", "4e", 0.3052, 0.4824, 0.5789]], "relaxed_in": "r²SCAN+rVV10", "starting_structure": "a calculated one from the Open Quantum Materials Database"}, "ground_state": {"method": "r²SCAN+rVV10", "program": "dft", "energy_above_hull_meV_per_atom": 0, "band_gap_eV": 2.14, "magnetic_order": "none"}, "notes_on_the_results": {"notes": ["The gap with spin–orbit coupling is HSE06's, less the 0.02 eV that the coupling takes from the gap in r²SCAN on this structure."]}, "run_times": {"this_property": ["HSE06 single point with band energies (12 atoms, 36 k-points, bands at 5 k-points): 16 s on 16 vCPUs (AMD EPYC).", "r²SCAN single point, 2 runs (12 atoms): 8 s (36 k-points) and 14 s (120 k-points) on 4 vCPUs (AMD EPYC).", "r²SCAN single point with band energies (12 atoms, 36 k-points, bands at 93 k-points): 9 s on 16 vCPUs (AMD EPYC).", "r²SCAN single point with band energies, 2 runs (12 atoms, 36 k-points): 10 s (bands at 8 k-points) and 12 s (bands at 30 k-points) on 4 vCPUs.", "r²SCAN+SOC single point with band energies (12 atoms, 36 k-points, with a search for the band edges over many further k-points): 10 s on 16 vCPUs (AMD EPYC).", "Together these used 12 vCPU-minutes.", "Of these, the runs added for a study of the band edges with spin–orbit coupling (methods run: r²SCAN, r²SCAN+SOC) used 8.0 vCPU-minutes.", "A calculation may also rest on runs that weren't added for it."]}}